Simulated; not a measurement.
{"formula": "K3Co2Br8", "space_group": "R-3m", "property": "magnetic ground state among collinear orders", "method": {"name": "r²SCAN+U+rVV10 (U = 2.3 eV on Co)", "program": "dft", "known_error": "On oxides and halides with a U in our tests, it told rightly whether a magnet has a net moment or is an antiferromagnet in 158 of 184, missed measured ordered moments by 0.3 μB on average, and gave an order to 10 of 11 that really have none. Its competing phases and elements may have used any of our builds. Put on one zero, their energies agreed within 0.13 meV per atom in nine of ten, but about one magnetic run in fifty ended in another state."}, "notes": ["The moments are spins alone, and a site's is that within a sphere whose radius is about 0.4 of its atom's shortest bond.", "A label such as Br2 counts that element's sites, in the structure's order."], "caution": "Some of these results are doubtful; see the notes after them.", "structure": {"cell": {"a": 7.226, "c": 27.6}, "sites": [["K", "3a", 0, 0, 0], ["K", "6c", 0, 0, 0.2044], ["Co", "6c", 0, 0, 0.4035], ["Br", "6c", 0, 0, 0.3179], ["Br", "18h", 0.1587, 0.8413, 0.1034]], "relaxed_in": "r²SCAN+U+rVV10 (U = 2.3 eV on Co)", "starting_structure": "a calculated one from the Alexandria database"}, "values": {"magnetic_order": "antiferromagnetic", "kind_of_order_is_decided_in_this_method": false, "net_moment_μB_per_formula_unit": 0.0, "site_moments_μB": {"Co": [2.49, -2.49], "Br2": [0.04, -0.04]}, "list_of_orders": [{"order": "the ground state's order (spins opposed in all of the Co–Co pairs at 5.32 Å and none at 5.69 Å)", "energy_meV_per_magnetic_atom": -0.4}, {"order": "parallel spins", "energy_meV_per_magnetic_atom": 0}, {"order": "spins opposed in none of the Co–Co pairs at 5.32 Å and all at 5.69 Å", "energy_meV_per_magnetic_atom": 1.0}, {"order": "spins opposed in all of the Co–Co pairs at 5.32 Å and all at 5.69 Å", "energy_meV_per_magnetic_atom": 1.2}]}, "ground_state": {"method": "r²SCAN+U+rVV10", "program": "dft", "energy_above_hull_meV_per_atom": 85}, "notes_on_the_results": {"notes": ["By their coarse meshes of k-points, the list's energies can be several meV off.", "The magnetic order is undecided, since the lowest states are too close to rank with confidence. One of them has a net moment of 5.0 μB per formula unit, and the values are for another. Spins are opposed in all of the Co–Co pairs at 5.32 Å and in none at 5.69 Å. The spins form (001) layers 3.9 to 5.3 Å apart, two up and two down.", "This is the lowest state found from 12 collinear starts. The list's distances and energies, per Co, are from rougher runs with fewer k-points, on the structure relaxed from parallel spins. With the full k-points, and relaxed only where that promised a gain, this state lies 0.4 meV per Co below parallel spins. Relaxing this order promised next to no gain, so its structure is the one to which the parallel start relaxed. The list leaves out further states, from +19.2 up.", "The electrons with a U may settle in several states, and this is the lowest that a search found in this cell.", "The crystal comes out as a metal with its U, which suits insulators: a U favours moments, and an order of charges or orbitals that would open a gap can be missed."]}}